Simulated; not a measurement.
{"formula": "Mn2Sc2O7", "space_group": "Fd-3m", "property": "surface energy and band edges", "of": {"face": "(1 1 0)", "termination": "half a plane of O, with half a plane of MnSc at 0.27 Å, half a plane of O at 0.54 Å and MnScO3 at 1.96 Å beneath it as cut"}, "method": {"name": "r²SCAN+U (U = 1.7 eV on Mn) on a slab, with HSE06 for the band edges that are marked so", "program": "dft", "known_error": "Magnets with a gap are untested, and on ten faces of other crystals ionisation energies were on average 0.8 eV too low in r²SCAN and 0.4 eV off in HSE06, and up to 1.7 and 1.1 too low. No slab in those tests had a U."}, "notes": ["The slab was started in the crystal's magnetic order, and no other was tried at the face.", "The band edges are the crystal's own, and leave out the face's states in the gap.", "The moments are sizes, for each element's outermost atoms, however deep those lie. Each is within a sphere whose radius is about 0.4 of its atom's shortest bond, so a change in that bond at the face changes the value by that alone.", "The cut isn't flat, but goes round some atoms.", "The cut breaks 12.3 Sc–O (2.08 to 2.32 Å) and 9.2 Mn–O (1.88 Å) bonds per nm², for the two new faces together.", "With a U, the d or f electrons at a face may have several states, and no other was sought.", "The slab is bare and stoichiometric. A learned potential (PET-OMat) chose its cut and starting positions, from which r²SCAN+U relaxed it, with its middle held. A reconstruction may have been missed.", "The remaining notes are on the crystal's structure and ground state.", "In our tests on oxides, the gap in r²SCAN with a U missed measured ones by 0.5 eV on average, and was about as often too wide as too narrow.", "r²SCAN+U can choose the wrong magnetic order, or give one to a crystal that really has none."], "caution": "Some of these results are doubtful; see the notes after them.", "values": {"surface_energy_J_per_m2": 1.49, "ionisation_energy_eV": 6.82, "electron_affinity_eV": 4.95, "ionisation_energy_hse06_eV": 7.5, "electron_affinity_hse06_eV": 4.61, "gap_at_face_eV": 1.09, "filled_surface_states_above_valence_top_eV": 0.45, "empty_surface_states_below_conduction_bottom_eV": 0.33, "tensile_surface_stress_averaged_over_directions_N_per_m": 2.1, "outer_atoms_move_out_from_slab_middle_A": {"O": -0.16}, "moment_within_spheres_of_topmost_atoms_μB": {"Mn": 2.58}, "their_moment_within_spheres_in_the_crystal_μB": {"Mn": 2.64}}, "structure": {"origin_choice": 2, "cell": {"a": 9.59}, "sites": [["Mn", "16c", 0, 0, 0], ["Sc", "16d", 0.5, 0.5, 0.5], ["O", "8b", 0.375, 0.375, 0.375], ["O", "48f", 0.3351, 0.125, 0.125]], "relaxed_in": "r²SCAN+U (U = 1.7 eV on Mn)", "starting_structure": "a calculated one from the Materials Project", "slab": {"atoms": 132, "thickness_A": 20.3, "surface_cell": {"a": 6.78, "b": 9.59, "gamma": 90.0}}}, "ground_state": {"method": "r²SCAN+U", "program": "dft", "energy_above_hull_meV_per_atom": 0, "magnetic_order": "ferromagnetic"}, "notes_on_the_results": {"notes": ["The surface stress isn't converged with thickness: a thinner slab gives 2.5 N/m."]}, "run_times": {"this_property": ["The learned potential PET-OMat, first guess at the structure, which DFT may not use (22 atoms): 8 s on 4 vCPUs (AMD EPYC).", "The learned potential PET-OMat, screening and relaxations of candidate slabs, 5 runs: from 9 s (at most 96 atoms) to 6.1 min (at most 96 atoms, 4 faces) on 16 vCPUs, summing to 14 min.", "r²SCAN+U single point, 21 runs (spin-polarised): from 19 s (44 atoms, 30 k-points) to 9.3 min (176 atoms, 9 k-points, cell with vacuum) on 16 vCPUs (AMD EPYC), summing to 66 min.", "r²SCAN+U single point, 2 runs (22 atoms, spin-polarised): 19 s (45 k-points) and 33 s (72 k-points) on 4 vCPUs (AMD EPYC).", "r²SCAN+U single point, 3 runs (176 atoms, 32 k-points, spin-polarised, cell with vacuum): 15 to 17 min each on 32 vCPUs (AMD EPYC), summing to 47 min.", "r²SCAN+U relaxation in a fixed cell, 6 runs (spin-polarised, cell with vacuum): from 1.9 min (88 atoms, 6 k-points, 6 steps) to 14 min (110 atoms, 18 k-points, 7 steps) on 16 vCPUs (AMD EPYC), summing to 36 min.", "r²SCAN+U relaxation in a fixed cell (176 atoms, 18 k-points, spin-polarised, cell with vacuum, 8 steps): 20 min on 32 vCPUs (Intel Xeon).", "r²SCAN+U single point with band energies, 2 runs (132 atoms, spin-polarised, cell with vacuum): 5.2 min (9 k-points, bands at 14 k-points) and 9.2 min (15 k-points, bands at 17 k-points) on 16 vCPUs (AMD EPYC).", "r²SCAN+U single point with band energies (22 atoms, 3×3×3 k-mesh, bands at 1 k-point, spin-polarised): 9 s on 4 vCPUs (AMD EPYC).", "HSE06 single point with band energies (22 atoms, 3×3×3 k-mesh, bands at 1 k-point, spin-polarised): 23 s on 16 vCPUs (AMD EPYC).", "HSE06 single point, 2 runs (88 atoms, spin-polarised, cell with vacuum): 5.1 min (4 k-points) and 12 min (6 k-points) on 16 vCPUs (AMD EPYC).", "HSE06 single point (110 atoms, 9 k-points, spin-polarised, cell with vacuum): 18 min on 32 vCPUs (Intel Xeon).", "Together these used 85 vCPU-hours.", "These runs were for 6 cuts of its faces together."]}}